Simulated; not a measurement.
{"formula": "Ag3VSe3S", "space_group": "R3m", "property": "point defect", "of": {"defect": "S vacancy"}, "method": {"name": "r²SCAN+rVV10 supercell at one k-point, searched from several starting structures in PBEsol, corrected for its size, and set against HSE06's band edges", "program": "VASP 6.6.1, with our DFT code for the band edges and the permittivity, and pydefect 0.10.1 for the correction", "known_error": "Seven anion vacancies' levels were 0.6 eV from measured ones on average; formation energies were 0.5 eV off for Schottky and Frenkel pairs, nearly all in halides, and a like calculation of neutral oxygen vacancies was 0.8 eV off."}, "notes": ["Charges from +2 to 0 were calculated, in a supercell of 48 atoms whose images lie 10.3 Å apart. There, at one mean-value k-point, away from Γ, VASP relaxed five defect structures with PBEsol, and then, with r²SCAN+rVV10, the best at each charge that the defect held. A relaxation stops, often at its first step in the second functional, once it is predicted to gain under 4 meV more in the first or 8 meV in the second, and that gain is counted. One that runs out of steps may have up to 50 meV left. The size correction (after Kumagai and Oba) uses a static permittivity of 6.5 to 6.9 by axis.", "The remaining notes are on the crystal's structure and ground state.", "r²SCAN+rVV10 puts Cu's and Ag's filled d levels too high, so such a compound's gap is typically 0.6 to 1.1 eV too narrow, and can close."], "caution": "Some of these results are doubtful; see the notes after them.", "values": {"host_band_gap_eV": 1.55, "stable_charges": [0], "further_charges_may_be_stable": true, "transition_levels": [], "formation_energy_with_fermi_level_at_valence_band_top_eV": {"0": 1.03}, "formation_energy_with_fermi_level_in_mid_gap_eV": 1.03, "growth_for_these_energies": {"favours_the_defect": "most", "chemical_potentials_from_elements_at_0_K_eV": {"S": -0.45}, "in_equilibrium_with": ["the phases into which the crystal would decompose, in its place", "solid AgSe₂ (structure by analogy)", "solid Ag₂Se from the Materials Project", "solid V₃S₄ from the Materials Project", "solid V₅Se₈ from the Materials Project"]}}, "structure": {"cell": {"a": 8.378, "c": 10.852}, "sites": [["Ag", "9b", 0.1674, 0.8326, 0], ["V", "3a", 0, 0, 0.1655], ["Se", "9b", 0.1562, 0.8438, 0.2374], ["S", "3a", 0, 0, 0.9614]], "relaxed_in": "r²SCAN+rVV10", "starting_structure": "a calculated one from the Open Quantum Materials Database"}, "ground_state": {"method": "r²SCAN+rVV10", "program": "our DFT code", "energy_above_hull_meV_per_atom": 92, "magnetic_order": "none"}, "notes_on_the_results": {"notes": ["Aligned by the mean electrostatic potential, HSE06's valence-band top lies 0.30 eV below r²SCAN+rVV10's, and its conduction-band bottom 0.49 eV above r²SCAN+rVV10's, whose gap is 0.75 eV with the supercell's settings. Unless it is said below, a deep level stays put while those edges move, so its depth changes by that edge's shift.", "The defect is neutral at every Fermi level, with no level in the gap.", "At a charge of 0, its nearest V (at first 2.21 Å away) moves about 0.2 Å outwards, and its 3 nearest Ag (at first 2.46 Å away) move about 0.8 Å inwards.", "These energies put the crystal 92 meV per atom above its competing phases of other formulas, so it is taken as level with them, which narrows the chemical potentials' range or fixes them.", "No run was made at a negative charge, since the search stops where PBEsol shows no level of the defect's own for more electrons, so such a state isn't ruled out.", "No growth is in equilibrium with so unstable a crystal. Its own atoms' chemical potentials are on average 0.09 eV higher than those that are used, and one element's may be many times that, which would shift the formation energies, but not the levels."]}, "run_times": {"this_property": ["Our DFT code, r²SCAN single point, 2 runs (8 atoms): 10 s (54 k-points) and 15 s (196 k-points) on 4 vCPUs (AMD EPYC).", "Our DFT code, r²SCAN single point with band energies, 3 runs (8 atoms, 108 k-points): from 9 s (bands at 8 k-points) to 44 s (bands at 26 k-points) on 4 vCPUs, summing to 85 s.", "Our DFT code, HSE06 single point with band energies (8 atoms, 80 k-points, bands at 3 k-points): 2.4 min on 16 vCPUs (Intel Xeon).", "Our DFT code, r²SCAN single point with band energies (8 atoms, 108 k-points, bands at 4 k-points): 11 s on 4 vCPUs (Intel Xeon).", "Our DFT code, r²SCAN DFPT Γ-point phonons, permittivity and Born charges with their ground state (8 atoms, 108 k-points, further k-points of its own for the field's response): 53 s on 16 vCPUs (Intel Xeon).", "pydefect, finite-size charge corrections, 3 runs: 2 to 3 s each on 4 vCPUs (AMD EPYC), summing to 7 s.", "Its runs, timed or not, include those on the perfect crystal, and any on an element, but not those behind its hull of competing phases."]}}